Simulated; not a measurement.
{"fragment": "SiH2SiH2", "formula": "Si2H4", "face": "δ-Ni₂Si(100)", "about": "Part of a network of reactions for the thermal atomic layer deposition of Ni2Si on itself. The slab was cut from the crystal at rev-vdW-DF2's lattice (a = 5.016, b = 3.715, c = 7.040 Å), and is 6.9 Å thick, with its lowest 44% of atoms held and Ni outermost. In rev-vdW-DF2 it had the lowest surface energy, by only 1 to 3%, of 57 endings of 9 low-index faces that aren't polar, each in its smallest cell, at chemical potentials midway between those of the film's equilibria with its two neighbouring solids. In rev-vdW-DF2's tests of this slab with Cl, CO and an adatom, a finer k-mesh than the energies' moved an energy of adsorption by up to 0.007 eV (0.5%), a wider cell (where the site was the same) by 0.009 eV (0.7%), and more held layers by 0.07 eV (5.0%), where the percentages are of those energies' mean size. The film is taken to be this form of the crystal, though it may grow in another, or be amorphous.", "method": "Plane-wave PAW DFT. rev-vdW-DF2 made the structures and vibrations, from starts that learned potentials proposed, and r²SCAN+rVV10, optB88-vdW and RPBE are single points on those structures. optB88-vdW is close kin to rev-vdW-DF2, so their agreement shows little, and RPBE has no dispersion, so it binds large fragments too weakly. A star marks what is adsorbed. Each fragment is alone in its cell on a clean face, where a film that grows is crowded and rough. Energies are electronic, with no zero-point energy unless they say so. The slab is Ni48Si24, with its lowest 32 atoms held, in a cell of 1.05 nm² by 22.5 Å, with a dipole correction. Its k-mesh is 2×2 shifted for structures and 3×3 for energies, which are extrapolated from a Gaussian smearing of 0.2 eV. Each energy had a search for lower electronic states. rev-vdW-DF2's also tested for a magnet, and the other methods have spin only where it found one. Free molecules and solids were relaxed in rev-vdW-DF2 too, in cells and meshes of their own, and each method has one cutoff for them and the slab. Atoms count as bonded within 1.22 times the sum of their covalent radii plus 0.1 Å, and hollows of different stacking aren't told apart. Wavenumbers are with the slab held still, so by the reduced mass the stretch of a bond to one of its atoms is too low, by up to about half where that atom is much the lighter.", "search": "The learned potential PET-MAD relaxed 40 starts, which were made by docking it at random sites. It then tried 16 changes to the lowest. Another learned potential relaxed 96 more starts. DFT relaxed 4 of the proposed structures.", "known_errors": ["Against 9 binding energies of H, O and small molecules on Ru, Rh and Ir, derived from measurements, the mean absolute error was 0.33 eV (29% of the mean size) in rev-vdW-DF2, 0.49 (43%) in r²SCAN+rVV10, 0.33 (29%) in optB88-vdW and 0.29 (25%) in RPBE. In rev-vdW-DF2, all of them were too strong. RPBE's error is mostly that of NH₃ and two alkanes, which it binds too weakly or not at all. In rev-vdW-DF2, 7 differences between them of over 0.2 eV (0.61 on average) were 25% off, and 100% had the right sign. So rev-vdW-DF2 missed our pass mark (0.2 eV and 25%, with differences under 50% off and 85% right in sign). Trends between faces are barely tested. No measured case had a halogen, a precursor or a large ligand, or was on Mo or a compound.", "A random 75 early fragments were searched again, about three times as hard and from another seed. In rev-vdW-DF2 that found a state over 0.1 eV lower (3% of a mean formation energy) in 6 of them, by at most 0.8 eV. The larger ones among them had had about 50 to 65 starts on PET-MAD, where later ones have 112."], "first_starts_that_became_something_else_on_PET-MAD": {"SiH2SiH* + H*": 2}, "formation_energy_eV": {"reaction": "2 SiH4(g) → SiH2SiH2* + 2 H2(g)", "rev-vdW-DF2": -2.52, "r²SCAN+rVV10": -2.8, "optB88-vdW": -2.24, "RPBE": -1.68, "range": "1.12 eV, 48% of their mean size (0.56 eV without RPBE)", "signs": "agree"}, "in_rev-vdW-DF2": {"bonded": "Si to 2 Ni and 1 Si (×2); H to 1 Ni (×2)", "bonds_to_the_slab_Å": {"Si1–Ni(s)": [2.31, 2.32], "Si1–Si(s)": [2.86], "H3–Ni(s)": [1.62], "Si4–Ni(s)": [2.31, 2.32], "Si4–Si(s)": [2.86], "H6–Ni(s)": [1.62]}, "own_bonds_Å": {"Si1–H2": 1.5, "Si1–H3": 1.68, "Si1–Si4": 2.37, "Si4–H5": 1.5, "Si4–H6": 1.68}, "bader_charge_e": 0.21, "bader_charges_e": {"Si1": 1.23, "H2": -0.62, "H3": -0.5, "Si4": 1.23, "H5": -0.62, "H6": -0.5}, "work_function_eV": {"clean": 4.95, "with_it": 4.91}, "d_band_centre_of_the_bonded_atoms_when_clean_eV": -1.48, "largest_move_of_a_slab_atom_Å": 0.43, "wavenumbers_cm-1": "136 163 193 280 308 395 415 427 537 567 637 663 1177 1178 1491 1494 2091 2097", "poses_and_their_eV_above_it_on_the_structures_mesh": [["Si to 2 Ni and 1 Si (×2); H to 1 Ni (×2)", 0.0], ["Si to 3 Ni and 3 Si; H to 1 Ni (×4); Si to 3 Ni and 2 Si", 0.11], ["Si to 3 Ni; H to 1 Ni; Si to 2 Ni", 0.17], ["Si to 2 Ni; H to 1 Ni (×3); Si to 2 Ni and 1 Si", 0.44]], "structure_Å": "Si1 0.00 0.00 1.51; H2 0.90 -0.12 2.70; H3 -0.83 -1.45 1.67; Si4 -1.72 1.63 1.51; H5 -1.89 2.52 2.71; H6 -3.13 0.73 1.67; Si(s) -1.18 0.48 -1.06; Ni(s) 1.02 0.12 -0.55; Ni(s) -0.70 -1.68 0.07; Ni(s) -1.66 2.66 -0.55; Ni(s) -3.36 0.84 0.07"}, "run_times": ["a search for a fragment's poses with the learned potential PET-MAD (78 atoms): 183 s on 16 vCPUs (AMD EPYC).", "relaxations with a learned potential, and not DFT (78 atoms): 13 s on one shared H100.", "rev-vdW-DF2 relaxation of a slab, 5 runs (72 to 78 atoms): 23 to 79 s each on 16 vCPUs (AMD EPYC).", "rev-vdW-DF2 single point on a slab, with a search for lower electronic states, 3 runs (72 to 78 atoms): 21 to 263 s each on 16 vCPUs (AMD EPYC).", "r²SCAN+rVV10 single point on a slab, with a search for lower electronic states, 2 runs (72 to 78 atoms): 89 to 107 s each on 16 vCPUs (AMD EPYC).", "optB88-vdW single point on a slab, with a search for lower electronic states, 2 runs (72 to 78 atoms): 32 to 54 s each on 16 vCPUs (AMD EPYC, Intel Xeon).", "RPBE single point on a slab, with a search for lower electronic states, 2 runs (72 to 78 atoms): 26 to 30 s each on 16 vCPUs (AMD EPYC).", "rev-vdW-DF2 force constants of an adsorbate by finite differences in the DFT code (78 atoms): 443 s on 16 vCPUs (AMD EPYC)."]}